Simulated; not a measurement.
{"title": "Br* + H* → HBr(g), at neighbouring atoms of two dimers in one row (Si–Br and Ge–H) on otherwise H-covered Si(001)-2×1", "sort": "recombinative desorption", "process": "epitaxy on Si from the vapour, or its doping, pretreatment or contamination", "equation": "Br* + H* → HBr(g)", "surface": "H-covered Si(001)-2×1: rows of dimers, eight to a cell. Each dangling bond bears H, except at the reacting site. The site is neighbouring atoms of two dimers in one row (Si and Ge), of which the first bears Br and the second H. In the equation, * marks a group on the surface.", "series": [{"series": "recombinative desorption, as the reaction changes (crystal: Si; face: (001)-2×1; cover of the other sites: H; site: neighbouring atoms of two dimers in one row; site's atoms: Si and Ge)", "what_changes": "the reaction", "here": "Br* + H* → HBr(g), at neighbouring atoms of two dimers in one row (Si–Br and Ge–H)"}, {"series": "recombinative desorption, as the site's atoms change (reaction: Br* + H* → HBr(g); crystal: Si; face: (001)-2×1; cover of the other sites: H; site: neighbouring atoms of two dimers in one row)", "what_changes": "the site's atoms", "here": "at neighbouring atoms of two dimers in one row (Si–Br and Ge–H)"}, {"series": "recombinative desorption, as the site changes (reaction: Br* + H* → HBr(g); crystal: Si; face: (001)-2×1; cover of the other sites: H; site's atoms: Si and Ge)", "what_changes": "the site", "here": "at neighbouring atoms of two dimers in one row (Si–Br and Ge–H)"}, {"series": "recombinative desorption, as the cover of the other sites changes (reaction: Br* + H* → HBr(g); crystal: Si; face: (001)-2×1; at neighbouring atoms of two dimers in one row (Si–Br and Ge–H))", "what_changes": "the cover of the other sites", "here": "H"}], "method": {"slab": "The slab has 7 atomic layers, and was built at the bulk's r²SCAN+rVV10 lattice constants. Its lowest two layers are held, as is the underside's ending of H. The top's reconstruction and cover were chosen, and weren't tested against others. For this record DFT relaxed all but the 64 held atoms of the slab's 160 (GeSi₁₁₁H₄₇Br), in a periodic cell of 15.37 by 15.37 Å at 90° (2.36 nm²) that is 25 Å high.", "dft": "Plane-wave PAW DFT in our DFT code, with a cutoff of 510 eV (around which the plane waves fade out), the single k-point (0.25, 0.25), Gaussian smearing of 0.02 eV and a dipole correction. Each gas is one molecule in a box, at the same cutoff. Structures were converged on r²SCAN+rVV10's own forces, to 0.03 eV/Å unless a doubt says otherwise, by our optimiser, in which a learned potential only chooses the next point. Each energy is then a single point with a search for lower electronic states, magnetic ones included. The values in HSE06-D3(BJ), rev-vdW-DF2 and RPBE are such single points on r²SCAN+rVV10's structures, and not those methods' own minima or saddles. RPBE has no dispersion term, so can put a state that dispersion binds, as it does a large adsorbed molecule, far too high.", "search": "Paths were searched with the potential PET-MAD (PET-MAD-S 1.6, learned from r²SCAN without spin), with D3(BJ) added. From 1 choice of reacting atoms it relaxed 80 poses with the bonds half made, tried to climb from 1 of them to saddles, and drove the bonds from 10 other starts, and found 10 paths, repeats included. One of the lowest paths was then tried in DFT. A lower path, or another reaction altogether, may exist.", "zero_point_terms": "They are harmonic, from the vibrations of 11 atoms at and around the reacting bonds, with all the others held. Each is for r²SCAN+rVV10's own states, and needn't suit a method whose value is between others."}, "known_errors": ["This sort of step missed our check against measurements. Against 6 measured barriers to the desorption of H₂ from Si, Ge and diamond, and of HCl and HBr from Ge, with zero-point terms added and the lowest of our mechanisms for each, r²SCAN+rVV10 was off by 0.33 eV on average (15% of their mean size), and too high in 4. On the same structures the error was 0.34 eV (15%) in HSE06-D3(BJ), 0.43 eV (19%) in rev-vdW-DF2, 0.49 eV (21%) in RPBE. Of 8 differences over 0.3 eV between those cases, r²SCAN+rVV10 had the right sign in 8, and was off by 0.63 eV (39%) on average. Most of the references rest on desorption peaks with an assumed prefactor, and are uncertain by about 15%. The largest misses, on diamond, are each for one mechanism. ", "In 94 random steps of this kind, a second search with two to four times the tries found a path more than 0.1 eV lower, or one with no barrier, in 6, where barriers averaged 1.0 eV. Six slower ones hadn't ended, and neither search can find a mechanism that wasn't among its routes.", "On our structures, mostly of non-metals, VASP's single points repeated 133 of r²SCAN+rVV10's barriers to 0.008 eV on average (1% of their mean size), and 159 reaction energies to 0.012 eV (1%). A finer k-mesh moved such values by under 0.01 eV on average (under 1%), and by 0.17 eV at most.", "Energies are electronic ones, extrapolated to no smearing, with no zero-point, thermal or entropy terms and no spin–orbit coupling. They hold for this slab and coverage, and the slab's size wasn't varied for this case."], "reacting_bonds": {"site_and_mechanism": "the two groups join and leave", "bonds_to_form": ["Br160–H159"], "bonds_to_break": ["Ge15–H159"], "bonds_free_to_break_or_stay": ["Si11–Br160"]}, "outcome": "No saddle was found. The atoms were dragged into the product's bonding, and fell out of it when they were let go. So as far as it was followed, the step needs only the rise to the products apart. The rest of the way to the gas wasn't calculated.", "values": [{"quantity": "rise with no saddle", "definition": "The energy of the products apart less that of the surface before the step. r²SCAN+rVV10 found no saddle on the way. The other methods didn't test for one.", "eV": {"r²SCAN+rVV10": 2.94, "HSE06-D3(BJ)": 3.0, "rev-vdW-DF2": 2.81, "RPBE": 2.44}, "agreement": "The slab's 3 methods with dispersion span 0.19 eV, or 6% of r²SCAN+rVV10's value.", "zero_point_term_to_add_eV": {"r²SCAN+rVV10": -0.08}}, {"quantity": "reaction energy", "definition": "The energy of the products apart less that of the surface before the step. It's negative where the step releases energy. The surface after is the lowest of 3 relaxed forms.", "eV": {"r²SCAN+rVV10": 2.94, "HSE06-D3(BJ)": 3.0, "rev-vdW-DF2": 2.81, "RPBE": 2.44}, "agreement": "The slab's 3 methods with dispersion agree on the sign, and span 0.19 eV, or 6% of r²SCAN+rVV10's value. RPBE, without dispersion, has the same sign as r²SCAN+rVV10.", "zero_point_term_to_add_eV": {"r²SCAN+rVV10": -0.08}}], "states": {"about": "All of these are r²SCAN+rVV10's, unless a key names another method. An atom's number is its place in the cell, and a bonded neighbour is any atom within about 1.3 times the sum of the covalent radii, which at a saddle can be a mere contact. Energies count from the surface before the step, with any arriving gas far away. Stiff vibrations are the harmonic ones above 1300 cm⁻¹, of the atoms around the reacting bonds alone. Bader's charges are left out where their basins were doubtful, and on a slab with covalent bonds between like atoms, where their signs can mislead. Löwdin's are on another scale, and are too positive by the electrons that their orbitals miss, as their mean shows. Atoms' moments are Hirshfeld's. A slab's gap and edges are those of the whole thin slab at its k-points, surface states and underside included, so they aren't the material's own. Those points omit Γ, so they can overstate even the slab's gap, and serve only to compare states. Where a molecule has no bound empty level, its LUMO is a state of its box. The dipole is the whole cell's, and is positive where its positive end is on top.", "in_order": [{"state": "the surface before the step", "is": "a minimum", "energy_eV": 0.0, "lengths_Å": {"Br160–H159": 3.9, "Ge15–H159": 1.53, "Si11–Br160": 2.25}, "stiff_vibrations_per_cm": [2075, 2162, 2166], "bonded_neighbours_Å": {"Si11": "Br160 2.25, Si27 2.35, Si23 2.35, Si12 2.41", "Ge15": "H159 1.53, Si27 2.39, Si31 2.40, Si16 2.45", "H159": "Ge15 1.53", "Br160": "Si11 2.25"}, "loewdin_charges_e": {"Si11": 0.29, "Ge15": 0.03, "H159": -0.01, "Br160": -0.2, "mean of all atoms": 0.04}, "gap_eV": {"r²SCAN+rVV10": 1.97, "HSE06-D3(BJ)": 2.42}, "band_edges_from_the_vacuum_eV": {"r²SCAN+rVV10": {"highest_filled": -5.47, "lowest_empty": -3.5}, "HSE06-D3(BJ)": {"highest_filled": -5.72, "lowest_empty": -3.3}}, "dipole_e_Å": 0.07}, {"state": "the path's start", "is": "a minimum", "energy_eV": 0.0, "lengths_Å": {"Br160–H159": 3.89, "Ge15–H159": 1.53, "Si11–Br160": 2.25}}, {"state": "the path's end", "is": "no minimum, but the point to which the atoms were dragged", "energy_eV": 2.82, "lengths_Å": {"Br160–H159": 1.42, "Ge15–H159": 3.76, "Si11–Br160": 4.02}}, {"state": "the surface after the step", "is": "a minimum", "stiff_vibrations_per_cm": [2158, 2160], "bonded_neighbours_Å": {"Si11": "Si27 2.33, Si23 2.33, Si12 2.40", "Ge15": "Si27 2.39, Si31 2.39, Si16 2.46"}, "loewdin_charges_e": {"Si11": 0.03, "Ge15": -0.05, "mean of all atoms": 0.04}, "moments_muB": {"cell": 0.0, "Si11": -0.56, "Ge15": 0.52}, "gap_eV": {"r²SCAN+rVV10": 1.06, "HSE06-D3(BJ)": 1.41}, "band_edges_from_the_vacuum_eV": {"r²SCAN+rVV10": {"highest_filled": -5.12, "lowest_empty": -4.06}, "HSE06-D3(BJ)": {"highest_filled": -5.29, "lowest_empty": -3.88}}, "dipole_e_Å": 0.19}, {"state": "the leaving gas", "is": "a molecule of HBr", "lengths_Å": {"Br160–H159": 1.42}, "stiff_vibrations_per_cm": [2638], "bonded_neighbours_Å": {"H159": "Br160 1.42", "Br160": "H159 1.42"}, "loewdin_charges_e": {"H159": 0.22, "Br160": -0.14, "mean of all atoms": 0.04}, "homo_lumo_gap_eV": {"r²SCAN+rVV10": 6.8, "HSE06-D3(BJ)": 7.31}}]}, "structures": {"about": "Positions in Å of the reacting groups and the atoms that hold them, with the vacuum along +z. The slab is periodic in its plane, so two bonded atoms may be printed a cell apart. The minima and saddles are r²SCAN+rVV10's.", "the path's start": "Si11 8.41 7.68 14.94; Si12 10.82 7.68 14.99; Ge15 8.40 11.53 15.03; Si16 10.85 11.53 15.00; Si23 7.79 5.75 13.75; Si27 7.79 9.60 13.75; Si31 7.79 13.47 13.77; H159 7.84 11.52 16.46; Br160 7.56 7.68 17.03", "the surface after the step": "Si11 8.43 7.67 14.91; Si12 10.82 7.68 14.98; Ge15 8.41 11.54 15.01; Si16 10.86 11.54 14.99; Si23 7.79 5.74 13.75; Si27 7.76 9.59 13.78; Si31 7.79 13.48 13.76"}, "run_times": ["relaxations with the learned potential PET-MAD and D3(BJ) (160 atoms): 22 s on 8 vCPUs (Intel Xeon).", "search for the step's paths with the learned potential PET-MAD and D3(BJ) (160 atoms): 874 s on 16 vCPUs (AMD EPYC).", "r²SCAN+rVV10 relaxation in our DFT code, with the learned potential PET-MAD choosing the steps, 5 runs (158 to 160 atoms): 85 to 370 s each on 16 vCPUs (AMD EPYC, Intel Xeon).", "r²SCAN+rVV10 single point in our DFT code, with a search for lower electronic states, 8 runs (158 to 160 atoms): 182 to 603 s each on 16 vCPUs (AMD EPYC, Intel Xeon).", "r²SCAN+rVV10 search for saddles and their ends in our DFT code, with the learned potential PET-MAD choosing the steps (160 atoms): 3,746 s on 16 vCPUs (Intel Xeon).", "r²SCAN+rVV10 relaxation of a molecule in our DFT code, with the learned potential PET-MAD choosing the steps (2 atoms): 11 s on 8 vCPUs (AMD EPYC).", "r²SCAN+rVV10 single point of a molecule in our DFT code, with a search for lower electronic states (2 atoms): 83 s on 8 vCPUs (Intel Xeon).", "rev-vdW-DF2 single point of a molecule in our DFT code, with a search for lower electronic states (2 atoms): 20 s on 8 vCPUs (AMD EPYC).", "RPBE single point of a molecule in our DFT code, with a search for lower electronic states (2 atoms): 36 s on 8 vCPUs (Intel Xeon).", "HSE06-D3(BJ) single point of a molecule in our DFT code, with a search for lower electronic states (2 atoms): 21 s on 8 vCPUs (AMD EPYC).", "rev-vdW-DF2 single point in our DFT code, with a search for lower electronic states, 2 runs (158 to 160 atoms): 116 to 239 s each on 16 vCPUs (AMD EPYC).", "RPBE single point in our DFT code, with a search for lower electronic states, 2 runs (158 to 160 atoms): 91 to 145 s each on 16 vCPUs (AMD EPYC).", "HSE06-D3(BJ) single point in our DFT code, with a search for lower electronic states, 2 runs (158 to 160 atoms): 28 to 34 s each on one H200.", "r²SCAN+rVV10 force constants by finite differences in our DFT code, 2 runs (158 to 160 atoms): 1,143 to 2,188 s each on 16 vCPUs (AMD EPYC).", "r²SCAN+rVV10 force constants by finite differences in our DFT code (2 atoms): 35 s on 8 vCPUs (AMD EPYC)."]}